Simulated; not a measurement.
{"formula": "LaAu3Ga3", "space_group": "Pmmn", "property": "optical response and colour of a metal", "method": {"name": "r²SCAN", "program": "dft", "known_error": "In our tests on 21 metals, its reflectance near 633 nm missed the measured one by 4 percentage points in the median, but by 19 to 28 in copper, TiN and AuAl₂, and in an earlier test by 38 in VN."}, "notes": ["The spectrum is that of independent particles, without local fields or spin–orbit coupling. The free electrons' damping isn't calculated, but taken as 0.1 eV. The transitions between bands are smeared by 0.1 eV, and their lifetimes, which would smooth peaks and dips, are left out.", "A reflectance is a flat surface's at normal incidence, and the colour is that of its mirror reflection in daylight. They and ε are means over polarisations. The film is free-standing and has that mean ε, and the sunlight is AM1.5G. The sphere is far smaller than the wavelength, and a value for a range is a mean over photon energy.", "r²SCAN puts the filled d bands of Au too high, so any transitions from them begin too low, in a true metal by some tenths of an eV. r²SCAN misplaces the f levels of La, so the transitions from or to them are unreliable.", "The lowest plasmon is taken as the first energy at which ε₁ rises through zero with an ε₂ under 2, or under 5 if that zero is sharp. The strongest peak of energy loss can lie far higher. Over 8 eV ε₁ often grazes zero, so the plasmon can be many eV wide, and another zero could have counted. Its energy hasn't been tested against measurement."], "structure": {"origin_choice": 2, "cell": {"a": 4.52, "b": 6.969, "c": 8.745}, "sites": [["La", "2a", 0.25, 0.25, 0.2479], ["Au", "2b", 0.25, 0.75, 0.0685], ["Au", "4e", 0.25, 0.019, 0.5989], ["Ga", "2b", 0.25, 0.75, 0.3781], ["Ga", "4e", 0.25, 0.0526, 0.8895]], "relaxed_in": "r²SCAN", "starting_structure": "a guess, made by putting other elements into another crystal's structure, and relaxing or resizing it with learned potentials"}, "values": {"unscreened_plasma_energy_of_free_electrons_eV": 4.45, "least_unscreened_plasma_energy_over_polarisations_eV": 3.98, "polarisation_of_plasmon_and_onset": "along a", "lowest_plasmon_eV": 13.19, "interband_onset_eV": null, "reflectance_percent": {"450 nm": 56, "550 nm": 54, "633 nm": 61, "650 nm": 62}, "permittivity_at_633_nm": {"ε1": -7.0, "ε2": 19}, "interband_ε2": {"0.5 eV": 74, "0.75 eV": 63, "1 eV": 47, "1.25 eV": 35, "1.5 eV": 26, "2 eV": 18, "3 eV": 14, "5 eV": 6.9}, "plasmonic_quality_−ε1/ε2_at_633_nm": 0.38, "colour_CIELAB": {"L*": 79, "a*": 3, "b*": -1, "C*": 3}, "sunlight_absorbed_by_an_opaque_piece_percent": 36, "daylight_through_a_10_nm_film_percent": 24, "width_of_hyperbolic_range_eV": 0.0, "absorption_of_a_small_sphere_in_water_um2_per_um3": {"400 to 700 nm": 15, "700 to 1350 nm": 4.4}, "mean_interband_ε2_from_800_to_2500_nm": 47}, "ground_state": {"method": "r²SCAN", "program": "dft", "energy_above_hull_meV_per_atom": 0, "magnetic_order": "none"}, "notes_on_the_results": {"notes": ["The free electrons' plasma energy is 4.45 eV (5.0 along a, 4.0 along b and 4.3 along c). The plasmon is given for light polarised along a, where the crystal conducts best. With the transitions between bands, the lowest plasmon lies at 13.19 eV, where that polarisation's ε₁ rises through zero and ε₂, with the free electrons' part, is 0.97.", "For light polarised along a, the ε₂ of the transitions between bands is already over 1 at 0.3 eV, the lowest energy that is looked at, so no onset is given. A clear window, in which it stays under 1 just above the plasmon, is looked for only where the plasmon lies under 5 eV.", "The absorption of a small sphere of it in water has no strong, clear peak between 0.5 and 5 eV, but rises to 78 μm² per μm³ by 5 eV. The sphere's plasmon needs ε₁ near −3.5 and a small ε₂.", "From 2.33 eV to 2.39 eV, ε₁ is negative for one polarisation and positive for another. But to count as hyperbolic it has to be larger in size than ε₂ in both, and no such range is 0.05 eV wide. Within that stretch it comes nearest at 2.36 eV, where ε is −3.5 + 21i along a, 0.11 + 16i along b and −3.7 + 19i along c."]}, "run_times": {"this_property": ["r²SCAN single point with independent-particle optics (14 atoms, 224 k-points, 112-point k-mesh for the optics, 214 bands, k·p interpolation between the k-points): 3.1 min on 4 vCPUs (AMD EPYC)."]}}